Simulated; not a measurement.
{"formula": "Ca2AlRuO6", "space_group": "C2/m", "property": "Bader charges", "method": {"name": "r²SCAN, with Bader's analysis of the density", "program": "our DFT code", "known_error": "In our tests on over 100 crystals, our DFT code's and VASP's mean charges of an element differed by 0.01 e in the median, and by about 0.3 e at most, in perchlorates, where our DFT code's match a calculation with all the electrons."}, "notes": ["A Bader charge is not an oxidation state: in a salt it's usually smaller, and in an alloy it also counts how the atoms share the space.", "Our own script averages the atoms' charges, and gives any maximum of the density on a bond between two like atoms of a non-metal or metalloid to those atoms.", "The remaining notes are on the crystal's structure and ground state.", "r²SCAN can choose the wrong magnetic order, or give one to a crystal that really has none."], "caution": "The crystal's structure or ground state is in some doubt; see the notes after the results.", "values": {"mean_charges_e": {"Ca": 1.61, "Al": 2.6, "Ru": 2.13, "O": -1.32}, "mean_basin_volumes_Å3": {"Ca": 11.2, "Al": 3.1, "Ru": 9.5, "O": 12.0}}, "structure": {"cell": {"a": 9.217, "b": 5.326, "c": 5.368, "beta": 125.58}, "sites": [["Ca", "4i", 0.2506, 0, 0.76], ["Al", "2a", 0, 0, 0], ["Ru", "2d", 0, 0.5, 0.5], ["O", "4i", 0.2467, 0, 0.3251], ["O", "8j", 0.0424, 0.2467, 0.7958]], "relaxed_in": "r²SCAN", "starting_structure": "a calculated one from the Alexandria database"}, "ground_state": {"method": "r²SCAN", "program": "our DFT code", "energy_above_hull_meV_per_atom": 0, "magnetic_order": "antiferromagnetic"}, "notes_on_the_results": {"notes": ["The remaining notes are on the crystal's structure and ground state.", "In rougher runs, whose k-points may differ, another magnetic order has nearly the lowest one's energy, and a gap in r²SCAN that is about 0.4 eV narrower.", "Without a U, the gap in r²SCAN of a compound with moments on an open d shell can be several times too narrow.", "The ground state leaves out spin–orbit coupling, which is strong on Ru, and can change or remove the moments, and with them the order and any gap."]}, "run_times": {"this_property": ["Our DFT code, r²SCAN single point with Bader charges (40 atoms, 96 k-points, spin-polarised): 40 s on 16 vCPUs (AMD EPYC)."]}}